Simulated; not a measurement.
{"formula": "Mg2HgTe3", "space_group": "Cc", "property": "band gap under pressure", "method": {"name": "r²SCAN+rVV10, from cells of slightly less and more volume with the shape and atoms relaxed, at 0 K", "program": "dft", "known_error": "In our tests of r²SCAN on nine mostly stiff crystals without moments, the gap's dE/d ln V was on average 1.0 eV from the measured one and its dE/dP 7 meV per GPa, though a soft crystal's error per GPa can be many times that."}, "notes": ["The slopes leave out spin–orbit coupling, which can change them.", "The remaining notes are on the crystal's structure and ground state.", "The gap in r²SCAN+rVV10 is typically 20 to 30% too narrow, by our tests.", "With spin–orbit coupling a gap in r²SCAN+rVV10 is usually too narrow, so it needn't be nearer the real one than the gap without."], "values": {"gap_slope_with_pressure_meV_per_GPa": 93.6, "gap_slope_with_log_volume_eV": -3.73, "least_direct_gap_slope_with_log_volume_eV": -3.73, "hydrostatic_bulk_modulus_GPa": 39.8}, "structure": {"cell": {"a": 7.917, "b": 13.709, "c": 7.936, "beta": 109.59}, "sites": [["Mg", "4a", 0, 0.0827, 0], ["Mg", "4a", 0.0044, 0.2496, 0.5006], ["Hg", "4a", 0.0025, 0.4159, 0.9991], ["Te", "4a", 0.3739, 0.0854, 0.1207], ["Te", "4a", 0.3771, 0.253, 0.6286], ["Te", "4a", 0.3832, 0.4161, 0.128]], "relaxed_in": "r²SCAN+rVV10", "starting_structure": "a calculated one from the Alexandria database"}, "ground_state": {"method": "r²SCAN+rVV10", "program": "dft", "energy_above_hull_meV_per_atom": 12, "band_gap_eV": 1.71, "band_gap_with_spin_orbit_eV": 1.47, "magnetic_order": "none"}, "notes_on_the_results": {"notes": ["With 2% less and more volume (steps of 0.02 in ln V), and the shape and atoms relaxed, the pressure changes by +0.83 and −0.76 GPa, which is a bulk modulus of 39.8 GPa. Each 1% of volume changes a by 0.34%, b by 0.34% and c by 0.32%, and the angles too.", "The r²SCAN+rVV10 gap changes by +75 meV when squeezed and by −74 meV when stretched, so dE/d ln V is −3.73 eV and dE/dP is 93.6 meV per GPa.", "The gap stays direct, so the least direct gap has nearly the same slope."]}, "run_times": {"this_property": ["r²SCAN+rVV10 relaxation in a fixed cell, 9 runs (12 atoms, 96 k-points): from 13 s (2 steps) to 58 s (5 steps) on 16 vCPUs (AMD EPYC), summing to 4.3 min.", "r²SCAN+rVV10 single point with band energies, 3 runs (12 atoms, 3×3×3 k-mesh, bands at 48 k-points): 7 to 15 s each on 16 vCPUs (AMD EPYC), summing to 36 s.", "Together these used 78 vCPU-minutes."]}}